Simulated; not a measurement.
{"formula": "NbW2Cr", "space_group": "F-43m", "property": "optical response and colour of a metal", "method": {"name": "r²SCAN", "program": "dft", "known_error": "In our tests on 21 metals, its reflectance near 633 nm missed the measured one by 4 percentage points in the median, but by 19 to 28 in copper, TiN and AuAl₂, and in an earlier test by 38 in VN."}, "notes": ["The spectrum is that of independent particles, without local fields or spin–orbit coupling. The free electrons' damping isn't calculated, but taken as 0.1 eV. The transitions between bands are smeared by 0.1 eV, and their lifetimes, which would smooth peaks and dips, are left out.", "A reflectance is a flat surface's at normal incidence, and the colour is that of its mirror reflection in daylight. They and ε are means over polarisations. The film is free-standing and has that mean ε, and the sunlight is AM1.5G. The sphere is far smaller than the wavelength, and a value for a range is a mean over photon energy. The dip is the lowest clear local minimum from 390 to 750 nm, and its place is only rough.", "The lowest plasmon is taken as the first energy at which ε₁ rises through zero with an ε₂ under 2, or under 5 if that zero is sharp. The strongest peak of energy loss can lie far higher. Over 8 eV ε₁ often grazes zero, so the plasmon can be many eV wide, and another zero could have counted. Its energy hasn't been tested against measurement.", "The remaining notes are on the crystal's structure and ground state.", "r²SCAN puts the magnetic metals Cr, Fe and Co too low in energy beside many of their compounds, so one that has been made can seem unstable, most of all where that element is among its competing phases."], "structure": {"cell": {"a": 6.258}, "sites": [["Nb", "4a", 0, 0, 0], ["W", "4b", 0.5, 0.5, 0.5], ["W", "4c", 0.25, 0.25, 0.25], ["Cr", "4d", 0.75, 0.75, 0.75]], "relaxed_in": "r²SCAN", "starting_structure": "a calculated one from the Open Quantum Materials Database"}, "values": {"unscreened_plasma_energy_of_free_electrons_eV": 6.45, "lowest_plasmon_eV": 15.77, "interband_onset_eV": null, "reflectance_percent": {"450 nm": 59, "550 nm": 56, "633 nm": 55, "650 nm": 55}, "permittivity_at_633_nm": {"ε1": 3.3, "ε2": 25}, "dip_in_reflectance": {"wavelength_nm": 610, "reflectance_percent": 55}, "interband_ε2": {"0.5 eV": 55, "0.75 eV": 41, "1 eV": 41, "1.25 eV": 42, "1.5 eV": 28, "2 eV": 24, "3 eV": 22, "5 eV": 18}, "colour_CIELAB": {"L*": 79, "a*": 0, "b*": -3, "C*": 3}, "sunlight_absorbed_by_an_opaque_piece_percent": 36, "daylight_through_a_10_nm_film_percent": 16, "absorption_of_a_small_sphere_in_water_um2_per_um3": {"400 to 700 nm": 9.8, "700 to 1350 nm": 4.2}, "mean_interband_ε2_from_800_to_2500_nm": 40}, "ground_state": {"method": "r²SCAN", "program": "dft", "energy_above_hull_meV_per_atom": 129, "magnetic_order": "none"}, "notes_on_the_results": {"notes": ["The mean ε₁ first rises through zero at 1.78 eV, but with an ε₂ of 25 that is too damped to count as a plasmon. The lowest zero that is sharp, or has little loss, is the plasmon at 15.77 eV.", "The mean ε₂ of the transitions between bands is already over 1 at 0.3 eV, the lowest energy that is looked at, so no onset is given. A clear window, in which it stays under 1 just above the plasmon, is looked for only where the plasmon lies under 5 eV.", "The absorption of a small sphere of it in water has no strong, clear peak between 0.5 and 5 eV, but rises to 30 μm² per μm³ by 5 eV. The sphere's plasmon needs ε₁ near −3.5 and a small ε₂."]}, "run_times": {"this_property": ["r²SCAN single point with independent-particle optics (4 atoms, 1,024 k-points, 68 bands, k·p interpolation between the k-points): 30 s on 4 vCPUs (AMD EPYC)."]}}